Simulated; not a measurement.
{"formula": "NH6AsO4", "space_group": "I-42d", "property": "the electronic and static permittivities, Born charges and optical vibrations at Γ", "method": {"name": "the dielectric response, starting from the crystal as relaxed in r²SCAN0", "program": "our DFT code", "run_in": "r²SCAN0", "as_run": ["Our DFT code calculated the response to a field and the vibrations at Γ by perturbation theory in r²SCAN0, for the relaxed crystal. The force constants come from a coarser k-mesh than usual, and are corrected by the change that r²SCAN shows between the two."], "by_quantity": ["birefringence: r²SCAN0, of the electrons alone, at long wavelengths; in size", "refractive index: r²SCAN0, of the electrons alone, at long wavelengths"], "in_general": "Perturbation theory gives the electronic permittivity and, except in most magnets, the Born charges. Where it can't take the ground state's functional, another stands in. Harmonic vibrations give the ions' part. Against measurements, r²SCAN's electronic permittivity was typically 5% off (HSE06's 2%), at worst 31% high or 66% low, and the top frequency 3%. Across 120 crystals, r²SCAN's static permittivity was typically 4% off below 20, and 21% above. Our DFT code gives the electrons' response and force constants. A repeat uses VASP. Our own scripts take slopes where runs give only forces or Berry phases, impose symmetry and sum rules, find the modes, and apply Gonze and Lee's formulas.", "caveats": ["In the real crystal, the H of each of the shortest hydrogen bonds lies in one of two places at random. Here it lies midway between them."]}, "notes": ["Our DFT code calculated the response to a field and the vibrations at Γ by perturbation theory in r²SCAN0, for the relaxed crystal. The force constants come from a coarser k-mesh than usual, and are corrected by the change that r²SCAN shows between the two."], "caution": "Some of these results are doubtful; see the notes after them.", "values": {"electronic_permittivity": 2.33, "static_permittivity": null, "refractive_index": 1.527, "birefringence": 0.076, "lowest_optical_vibration_at_Γ_in_cm⁻¹": -848, "highest_vibration_at_Γ_without_the_longitudinal_shift_in_cm⁻¹": 3378, "highest_vibration_at_Γ_with_the_longitudinal_shift_in_cm⁻¹": 3423}, "structure": {"cell": {"a": 7.533, "c": 7.821}, "sites": [["N", "4a", 0, 0, 0], ["H", "8d", 0.3452, 0.25, 0.125], ["H", "16e", 0.0198, 0.6104, 0.3238], ["As", "4b", 0, 0, 0.5], ["O", "16e", 0.0918, 0.6594, 0.8702]], "relaxed_in": "r²SCAN0", "starting_structure": "a calculated one from the Materials Project"}, "notes_on_the_results": {"notes": ["Electronic permittivity ε∞, with the ions held: 2.41 in the plane of a and b and 2.18 along c, with a mean of 2.33. Well below the gap and above the vibrations, the mean gives a refractive index of 1.527, and the birefringence is 0.076, with the lower index for a field along c.", "Born charges in e, as means over directions: N −0.71, H1 +1.09 (principal values +0.21, +0.22 and +2.85), H2 +0.51 (principal values +0.23, +0.30 and +1.01), As +3.21, O −1.68 (principal values −2.58, −1.55 and −0.92).", "The static permittivity is too unsure to count as a result. A vibration at Γ is imaginary, at 848i cm⁻¹, so in r²SCAN0 the crystal would distort, unless zero-point motion or heat holds it. The ions' response holds only at a minimum. Moving the atoms along the vibration at 848i cm⁻¹ would lower the space group to Cc or C2, or further, depending on how its components are combined. From the electrons and the real vibrations alone, the static permittivity would be 7.40 in the plane of a and b and 4.39 along c, with a mean of 6.40.", "Optical vibrations at Γ, without the longitudinal shift, run from 848i to 3378 cm⁻¹, and number 69. Other imaginary ones lie at 842i cm⁻¹. The lowest one's kinetic energy is 80% H and 11% O, and the highest one's 91% H. With the field that a long polar wave brings, the highest frequency in any direction is 3423 cm⁻¹.", "By site, the lowest vibration's kinetic energy is 79% H1 and 11% O."], "on_the_method": {"caveats": ["The static permittivity is too unsure to count as a result. A vibration at Γ is imaginary, at 848i cm⁻¹, so in r²SCAN0 the crystal would distort, unless zero-point motion or heat holds it.", "Other imaginary ones lie at 842i cm⁻¹."]}}, "run_times": {"this_calculation": ["Our DFT code, r²SCAN0 DFPT Γ-point phonons with their ground state (24 atoms, 3×3×3 k-mesh): 11 min on 16 vCPUs (AMD EPYC).", "Our DFT code, r²SCAN DFPT Γ-point phonons with their ground state, 2 runs (24 atoms): 48 s (3×3×3 k-mesh) and 98 s (45 k-points) on 16 vCPUs (AMD EPYC).", "Our DFT code, r²SCAN0 single point (24 atoms, 16 k-points): 16 s on 16 vCPUs (AMD EPYC).", "Our DFT code, r²SCAN0 DFPT permittivity and Born charges with their ground state (24 atoms, 16 k-points): 2.2 min on 16 vCPUs (AMD EPYC).", "Together these used 4.2 vCPU-hours."]}}